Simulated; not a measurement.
{"formula": "BaZn4Ge3", "space_group": "P4/mmm", "property": "Bader charges", "method": {"name": "r²SCAN, with Bader's analysis of the density", "program": "our DFT code", "known_error": "In our tests on over 100 crystals, our DFT code's and VASP's mean charges of an element differed by 0.01 e in the median, and by about 0.3 e at most, in perchlorates, where our DFT code's match a calculation with all the electrons."}, "notes": ["A Bader charge is not an oxidation state: in a salt it's usually smaller, and in an alloy it also counts how the atoms share the space.", "Our own script averages the atoms' charges, and gives any maximum of the density on a bond between two like atoms of a non-metal or metalloid to those atoms.", "Electrons between the atoms, as in an electride, count as an atom's unless the density has a maximum there."], "structure": {"cell": {"a": 4.509, "c": 7.885}, "sites": [["Ba", "1a", 0, 0, 0], ["Zn", "4i", 0, 0.5, 0.3268], ["Ge", "1b", 0, 0, 0.5], ["Ge", "2h", 0.5, 0.5, 0.1638]], "relaxed_in": "r²SCAN", "starting_structure": "a calculated one from the Alexandria database"}, "values": {"mean_charges_e": {"Ba": 1.22, "Zn": 0.22, "Ge": -0.7}, "mean_basin_volumes_Å3": {"Ba": 25.0, "Zn": 16.4, "Ge": 23.2}}, "ground_state": {"method": "r²SCAN", "program": "our DFT code", "energy_above_hull_meV_per_atom": 33, "magnetic_order": "none"}, "run_times": {"this_property": ["Our DFT code, r²SCAN single point with Bader charges (8 atoms, 576 k-points): 28 s on 4 vCPUs (AMD EPYC)."]}}